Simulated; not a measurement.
{"formula": "Bi2FeGaO6", "space_group": "P1", "property": "band gap and magnetic moments under pressure", "method": {"name": "r²SCAN+U (U = 2.5 eV on Fe), from cells of slightly less and more volume with the shape and atoms relaxed, at 0 K", "program": "dft", "known_error": "In our tests of r²SCAN on nine mostly stiff crystals without moments, the gap's dE/d ln V was on average 1.0 eV from the measured one and its dE/dP 7 meV per GPa, though a soft crystal's error per GPa can be many times that, and those tests say nothing of a magnet's slopes."}, "notes": ["The slopes leave out spin–orbit coupling, which can change them.", "The remaining notes are on the crystal's structure and ground state.", "In our tests on oxides, the gap in r²SCAN with a U missed measured ones by 0.5 eV on average, and was about as often too wide as too narrow.", "With spin–orbit coupling a gap in r²SCAN+U is usually too narrow, so it needn't be nearer the real one than the gap without.", "r²SCAN+U can choose the wrong magnetic order, or give one to a crystal that really has none."], "values": {"gap_slope_with_pressure_meV_per_GPa": -19.4, "gap_slope_with_log_volume_eV": 1.45, "least_direct_gap_slope_with_log_volume_eV": 1.45, "log_moment_slope_with_log_volume": 0.07, "hydrostatic_bulk_modulus_GPa": 74.8}, "structure": {"cell": {"a": 3.812, "b": 5.996, "c": 6.049, "alpha": 75.39, "beta": 87.4, "gamma": 87.63}, "sites": [["Bi", "1a", 0, 0, 0], ["Bi", "1a", -0.0485, 0.5078, 0.5097], ["Fe", "1a", 0.5426, 0.5333, 0.0449], ["Ga", "1a", 0.5436, 0.0289, 0.5475], ["O", "1a", 0.0449, 0.0831, 0.6183], ["O", "1a", 0.0405, 0.6066, 0.1032], ["O", "1a", 0.5599, 0.3389, 0.3614], ["O", "1a", 0.5432, 0.8669, 0.8722], ["O", "1a", 0.5854, 0.8196, 0.3733], ["O", "1a", 0.592, 0.3549, 0.8374]], "relaxed_in": "r²SCAN+U (U = 2.5 eV on Fe)", "starting_structure": "a calculated one from the Materials Project"}, "ground_state": {"method": "r²SCAN+U", "program": "dft", "energy_above_hull_meV_per_atom": 20, "band_gap_eV": 2.55, "band_gap_with_spin_orbit_eV": 2.3, "magnetic_order": "antiferromagnetic"}, "notes_on_the_results": {"notes": ["With 2% less and more volume (steps of 0.02 in ln V), and the shape and atoms relaxed, in the same magnetic order, the pressure changes by +1.57 and −1.42 GPa, which is a bulk modulus of 74.8 GPa. Each 1% of volume changes a by 0.35%, b by 0.39% and c by 0.41%, and the angles too.", "The r²SCAN+U gap changes by −31 meV when squeezed and by +27 meV when stretched, so dE/d ln V is 1.45 eV and dE/dP is −19.4 meV per GPa.", "The gap stays direct, so the least direct gap has nearly the same slope.", "The integral of the spin density's size, which is 0.48 μB per atom, changes by −0.14% when squeezed and by +0.13% when stretched, so d ln m/d ln V is 0.07."]}, "run_times": {"this_property": ["r²SCAN+U relaxation in a fixed cell, 11 runs (20 atoms, 150 k-points, spin-polarised): from 1.8 min (4 steps) to 3.7 min (6 steps) on 16 vCPUs (AMD EPYC), summing to 26 min.", "r²SCAN+U single point with band energies, 3 runs (20 atoms, 150 k-points, spin-polarised): from 56 s (bands at 37 k-points) to 80 s (bands at 69 k-points) on 16 vCPUs (AMD EPYC), summing to 3.4 min.", "Together these used 7.9 vCPU-hours."]}}